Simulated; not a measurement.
{"formula": "CaLaCo4Si2", "space_group": "P-6m2", "property": "electric field gradients and quadrupole couplings", "method": {"name": "r²SCAN", "program": "dft", "known_error": "In our tests on 74 crystals, none a known magnet or with a U, 83 quadrupole couplings lay typically 10% from the measured ones, but small ones can be far off, and in four salts with nearly degenerate d orbitals Fe's Mössbauer splittings were mostly 1.6 to 3 times too large."}, "notes": ["The gradients are for atoms at rest. Vzz is the tensor's principal value of largest size. A coupling is the size of eQVzz/h, for the isotope's tabulated quadrupole moment Q (Stone, IAEA, INDC(NDS)-0833, 2021). A site's number counts its element's sites in the structure's order.", "The gradients are those of the magnetic state, whose order, uneven filling of the orbitals or slight distortion can give a site a gradient or an asymmetry that the structure's symmetry forbids. Where it makes a site's atoms differ, the largest is given. An NQR line leaves out the hyperfine field of that order, which would split it.", "The remaining notes are on the crystal's structure and ground state.", "r²SCAN puts the magnetic metals Cr, Fe and Co too low in energy beside many of their compounds, so one that has been made can seem unstable, most of all where that element is among its competing phases.", "r²SCAN can give a metal moments that are too large, or that the real one lacks, and can choose the wrong order."], "caution": "Some of these results are doubtful; see the notes after them.", "structure": {"cell": {"a": 4.046, "c": 10.33}, "sites": [["Ca", "1a", 0, 0, 0], ["La", "1d", "1/3", "2/3", 0.5], ["Co", "2g", 0, 0, 0.2653], ["Co", "2h", "1/3", "2/3", 0.2239], ["Si", "2i", "2/3", "1/3", 0.2543]], "relaxed_in": "r²SCAN", "starting_structure": "a calculated one from the Open Quantum Materials Database"}, "values": {"sites": {"Ca": {"Vzz_1e21_V_per_m2": -4.64, "asymmetry": 0.0, "isotope": "43Ca", "quadrupole_coupling_size_MHz": 4.58, "highest_NQR_line_MHz": 0.982}, "La": {"Vzz_1e21_V_per_m2": -19.9, "asymmetry": 0.0, "isotope": "139La", "quadrupole_coupling_size_MHz": 98.9, "highest_NQR_line_MHz": 21.2}, "Co1": {"Vzz_1e21_V_per_m2": 5.41, "asymmetry": 0.0, "Vzz_axis": "along c", "isotope": "59Co", "quadrupole_coupling_size_MHz": 54.9, "highest_NQR_line_MHz": 11.8}, "Co2": {"Vzz_1e21_V_per_m2": 7.4, "asymmetry": 0.0, "Vzz_axis": "along c", "isotope": "59Co", "quadrupole_coupling_size_MHz": 75.1, "highest_NQR_line_MHz": 16.1}, "Si": {"Vzz_1e21_V_per_m2": 5.35, "asymmetry": 0.0}}}, "ground_state": {"method": "r²SCAN", "program": "dft", "energy_above_hull_meV_per_atom": 82, "magnetic_order": "antiferromagnetic", "kind_of_order_is_decided_in_this_method": false}, "notes_on_the_results": {"notes": ["By Löwdin's projections, Co1's d orbitals hold 7.85 electrons, and dxy + dx²−y² − (dxz + dyz)/2 − dz² is −0.14, with z along the axis of Vzz; Co2's d orbitals hold 7.82 electrons, and dxy + dx²−y² − (dxz + dyz)/2 − dz² is −0.07, with z along the axis of Vzz. These counts move charge from anions to cations, so they compare only between sites with like neighbours, and to about 0.03 electron. A positive imbalance makes Vzz more positive, but uneven p orbitals, which aren't counted, often outweigh it.", "At Ca, La and Si, a coarser mesh of k-points may change the gradient by up to a quarter, or by 0.04 × 10²¹ V/m² where it is small.", "The remaining notes are on the crystal's structure and ground state.", "The magnetic order is undecided, since the lowest states are too close to rank with confidence."]}, "run_times": {"this_property": ["r²SCAN single point with electric field gradients, 2 runs (16 atoms, spin-polarised): 36 s (432 k-points) and 66 s (1,024 k-points) on 16 vCPUs (AMD EPYC).", "r²SCAN single point (16 atoms, 432 k-points, spin-polarised): 86 s on 16 vCPUs (Intel Xeon).", "Together these used 50 vCPU-minutes."]}}